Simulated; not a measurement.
{"formula": "Np2O2S", "space_group": "P-3m1", "property": "electric field gradients and quadrupole couplings", "method": {"name": "r²SCAN", "program": "dft", "known_error": "In our tests on 74 crystals, none a known magnet or with a U, 83 quadrupole couplings lay typically 10% from the measured ones, but small ones can be far off, and in four salts with nearly degenerate d orbitals Fe's Mössbauer splittings were mostly 1.6 to 3 times too large."}, "notes": ["The gradients are for atoms at rest. Vzz is the tensor's principal value of largest size. A coupling is the size of eQVzz/h, for the isotope's tabulated quadrupole moment Q (Stone, IAEA, INDC(NDS)-0833, 2021).", "Spin–orbit coupling is left out, which can move the gradients at and beside Np. In our tests it moved some heavy elements' by next to nothing, and Bi's in Bi₂Se₃ by over half.", "The gradients are those of the magnetic state, whose order, uneven filling of the orbitals or slight distortion can give a site a gradient or an asymmetry that the structure's symmetry forbids. Where it makes a site's atoms differ, the largest is given. An NQR line leaves out the hyperfine field of that order, which would split it.", "The remaining notes are on the crystal's structure and ground state.", "A partly filled 5f shell has several states in r²SCAN, and a calculation can end in one that is up to 0.1 eV per atom above the lowest, with another gap and another ranking of the magnetic orders.", "The ground state's moments on neptunium are the spins alone, without the orbital moments that spin–orbit coupling brings. The real moments on neptunium, and their order, may be quite different, or they may vanish.", "r²SCAN puts the filled 5f levels of neptunium too high and the empty ones too low, so the real gap may be much wider than r²SCAN's, as it was by 1.5 to 2 eV in our tests of three dioxides.", "With spin–orbit coupling a gap in r²SCAN is usually too narrow, so it needn't be nearer the real one than the gap without.", "r²SCAN can choose the wrong magnetic order, or give one to a crystal that really has none."], "caution": "Some of these results are doubtful; see the notes after them.", "structure": {"cell": {"a": 3.927, "c": 6.839}, "sites": [["Np", "2d", "1/3", "2/3", 0.2783], ["O", "2d", "1/3", "2/3", 0.6272], ["S", "1a", 0, 0, 0]], "relaxed_in": "r²SCAN", "starting_structure": "a calculated one from the Materials Project"}, "values": {"sites": {"Np": {"Vzz_1e21_V_per_m2": null}, "O": {"Vzz_1e21_V_per_m2": 0.54, "asymmetry": 0.95, "Vzz_axis": "towards a neighbouring Np", "isotope": "17O", "quadrupole_coupling_size_MHz": 0.336, "highest_NQR_line_MHz": 0.09}, "S": {"Vzz_1e21_V_per_m2": 1.38, "asymmetry": 0.12, "isotope": "33S", "quadrupole_coupling_size_MHz": 2.31, "highest_NQR_line_MHz": 1.16}}}, "ground_state": {"method": "r²SCAN", "program": "dft", "energy_above_hull_meV_per_atom": 0, "magnetic_order": "antiferromagnetic"}, "notes_on_the_results": {"notes": ["In 10²¹ V/m², Vzz comes out as −4.76 (asymmetry 0.64) at Np. That isn't given as a value, since the f shell may be partly filled, and this calculation can't be relied on for which of its orbitals are filled.", "By Löwdin's projections, O's p orbital along the axis of Vzz holds 1.62 electrons, and the two across it 1.62 each on average. These counts move charge from anions to cations, so they compare only between sites with like neighbours, and to about 0.03 electron. In our tests an imbalance of under 0.2 electron followed the gradient poorly.", "Where the asymmetry is near 1, Vzz's sign and axis say little.", "The remaining notes are on the crystal's structure and ground state.", "In its magnetic order, a distortion strains the crystal by up to 0.5% and shifts atoms by up to 0.03 Å, which is averaged out in the structure that is given."]}, "run_times": {"this_property": ["r²SCAN single point with electric field gradients (10 atoms, 216 k-points, spin-polarised): 2.0 min on 16 vCPUs (Intel Xeon).", "r²SCAN single point (10 atoms, 216 k-points, spin-polarised): 2.2 min on 16 vCPUs (Intel Xeon).", "Together these used 69 vCPU-minutes."]}}